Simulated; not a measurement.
{"formula": "PdAu", "space_group": "C2/m", "property": "plasma frequency and Fermi velocity", "method": {"name": "r²SCAN", "program": "The DFT code and BoltzTraP2 26.3.1", "known_error": "In our tests on 28 metals, its plasma frequencies missed the measured ones by 13% in the median and were mostly too high, most of all in the magnets Fe and FeSn, at 1.7 and 2.6 times the measured."}, "notes": ["BoltzTraP2 interpolated the bands from 6697 irreducible k-points. The sums over the Fermi surface are at 300 K, without spin–orbit coupling. The plasma frequency is Drude's, unscreened. All electrons are taken to have one mean free path λ, which isn't calculated. Correlations that make electrons heavier are left out."], "caution": "The crystal's structure or ground state is in some doubt; see the notes after the results.", "structure": {"cell": {"a": 9.417, "b": 2.86, "c": 4.886, "beta": 100.32}, "sites": [["Pd", "4i", 0.1265, 0, 0.3736], ["Au", "4i", 0.3768, 0, 0.1324]], "relaxed_in": "r²SCAN", "starting_structure": "a calculated one from the Alexandria database"}, "values": {"plasma_frequency_eV": 5.5, "rms_fermi_velocity_1e5_m_per_s": 5.97, "resistivity_times_mean_free_path_1e-16_ohm_m2": 11.8, "lowest_plasma_frequency_eV": 5.04, "highest_plasma_frequency_eV": 5.78, "resistivity_times_mean_free_path_along_best_axis_1e-16_ohm_m2": 9.74, "resistivity_times_mean_free_path_along_worst_axis_1e-16_ohm_m2": 13.9}, "ground_state": {"method": "r²SCAN", "program": "dft", "energy_above_hull_meV_per_atom": 20, "magnetic_order": "none"}, "notes_on_the_results": {"notes": ["The plasma frequency is 5.78 eV along b, 5.65 at 10° from the normal to the ab plane and 5.04 at 10° from a, with a root mean square of 5.50. On their own k-mesh, these sums have 0.53 states per eV and atom at the Fermi level.", "The resistivity times λ is 9.74 × 10⁻¹⁶ Ω m² along b, 12.6 at 13° from [101] and 13.9 at 22° from [10−1], with a harmonic mean of 11.8.", "The remaining notes are on the crystal's structure and ground state.", "The crystal lies 20 meV per atom above another structure of this formula, one from our own calculations in space group I4_1/amd."]}, "run_times": {"this_property": ["r²SCAN single point with band energies, 4 runs (4 atoms, 756 k-points): from 14 s to 46 s (both of those: bands at 320 k-points) on 4 vCPUs, summing to 2.2 min.", "r²SCAN single point with band energies, 8 runs (4 atoms, 756 k-points): from 6 s (bands at 1,340 k-points) to 20 s (bands at 1,065 k-points) on 16 vCPUs, summing to 75 s.", "BoltzTraP2, band interpolation and Boltzmann transport, 3 runs (4 atoms, 9 bands): from 16 s (900 irreducible k-points) to 32 s (2,130 irreducible k-points) on 4 vCPUs (Intel Xeon), summing to 65 s.", "BoltzTraP2, band interpolation and Boltzmann transport (4 atoms, 9 bands, 6,697 irreducible k-points): 2.2 min on 32 vCPUs (AMD EPYC).", "Together these used 1.7 vCPU-hours."]}}